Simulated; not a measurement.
{"formula": "CoAl2O4", "space_group": "Fd-3m", "property": "electric field gradients and quadrupole couplings", "method": {"name": "r²SCAN+U (U = 2.3 eV on Co)", "program": "dft", "known_error": "In our tests on 74 crystals, none a known magnet or with a U, 83 quadrupole couplings lay typically 10% from the measured ones, but small ones can be far off, and in four salts with nearly degenerate d orbitals Fe's Mössbauer splittings were mostly 1.6 to 3 times too large."}, "notes": ["The gradients are for atoms at rest. Vzz is the tensor's principal value of largest size. A coupling is the size of eQVzz/h, for the isotope's tabulated quadrupole moment Q (Stone, IAEA, INDC(NDS)-0833, 2021).", "The gradients are those of the magnetic state, whose order, uneven filling of the orbitals or slight distortion can give a site a gradient or an asymmetry that the structure's symmetry forbids. Where it makes a site's atoms differ, the largest is given. An NQR line leaves out the hyperfine field of that order, which would split it.", "The remaining notes are on the crystal's structure and ground state.", "In our tests on oxides, the gap in r²SCAN with a U missed measured ones by 0.5 eV on average, and was about as often too wide as too narrow.", "r²SCAN+U can choose the wrong magnetic order, or give one to a crystal that really has none."], "caution": "The crystal's structure or ground state is in some doubt; see the notes after the results.", "values": {"sites": {"Co": {"Vzz_1e21_V_per_m2": 0.0}, "Al": {"Vzz_1e21_V_per_m2": -0.96, "asymmetry": 0.0, "Vzz_axis": "along ⟨111⟩", "isotope": "27Al", "quadrupole_coupling_size_MHz": 3.4, "highest_NQR_line_MHz": 1.02}, "O": {"Vzz_1e21_V_per_m2": 0.85, "asymmetry": 0.0, "isotope": "17O", "quadrupole_coupling_size_MHz": 0.525, "highest_NQR_line_MHz": 0.157}}}, "structure": {"origin_choice": 2, "cell": {"a": 8.107}, "sites": [["Co", "8a", 0.125, 0.125, 0.125], ["Al", "16d", 0.5, 0.5, 0.5], ["O", "32e", 0.2647, 0.2647, 0.2647]], "relaxed_in": "r²SCAN+U (U = 2.3 eV on Co)", "starting_structure": "a calculated one from the Materials Project"}, "ground_state": {"method": "r²SCAN+U", "program": "dft", "energy_above_hull_meV_per_atom": 0, "magnetic_order": "antiferromagnetic"}, "notes_on_the_results": {"notes": ["By Löwdin's projections, Al's p orbital along the axis of Vzz holds 0.42 electrons, and the two across it 0.43 each on average. These counts move charge from anions to cations, so they compare only between sites with like neighbours, and to about 0.03 electron. So small an imbalance says little about the gradient.", "The remaining notes are on the crystal's structure and ground state.", "The electrons with a U may settle in several states, and this is the lowest that a search found in this cell."]}, "run_times": {"this_property": ["r²SCAN+U single point with electric field gradients (14 atoms, 7×7×7 k-mesh, spin-polarised): 29 s on 4 vCPUs (AMD EPYC).", "r²SCAN+U single point (14 atoms, 7×7×7 k-mesh, spin-polarised): 12 s on 4 vCPUs (AMD EPYC).", "Together these used 2.7 vCPU-minutes."]}}